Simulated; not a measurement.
{"formula": "MoSeS", "space_group": "P-6m2", "property": "point defect", "of": {"defect": "Mo vacancy", "site": ["Mo", "1d", "1/3", "2/3", 0.5]}, "method": {"name": "r²SCAN+rVV10 supercell at one k-point, searched from several starting structures in PBEsol, corrected for its size, and set against HSE06's band edges", "program": "VASP 6.6.1, with our DFT code for the band edges and the permittivity, and pydefect 0.10.1 for the correction", "known_error": "This sort of defect wasn't checked systematically, but donors' levels deeper than 0.1 eV were 0.4 eV from measured ones on average, and anion vacancies' 0.6 eV; formation energies were 0.5 eV off for Schottky and Frenkel pairs, nearly all in halides, and a like calculation of neutral oxygen vacancies was 0.8 eV off."}, "notes": ["Charges from +2 to −4 were calculated, in a supercell of 54 atoms whose images lie 9.7 Å apart. There, at one mean-value k-point, away from Γ, VASP relaxed 39 defect structures with PBEsol, and then, with r²SCAN+rVV10, the best at each charge that the defect held. A relaxation stops, often at its first step in the second functional, once it is predicted to gain under 4 meV more in the first or 8 meV in the second, and that gain is counted. One that runs out of steps may have up to 50 meV left. The size correction (after Kumagai and Oba) uses a static permittivity of 6.4 to 15.8 by axis. Of two sites it is on the one that is lowest at a charge of −4, by 0.53 eV in PBEsol. Its other charges were started only there, and on another site its levels may differ."], "caution": "Some of these results are doubtful; see the notes after them.", "values": {"host_band_gap_eV": 0.99, "stable_charges": [1, 0, -1], "transition_levels": [{"charges": "+1/0", "above_valence_band_eV": 0.29, "below_conduction_band_eV": 0.7}, {"charges": "0/-1", "above_valence_band_eV": 0.79, "below_conduction_band_eV": 0.2}], "formation_energy_with_fermi_level_at_valence_band_top_eV": {"+2": 3.87, "+1": 3.29, "0": 3.58, "-1": 4.37, "-2": 5.53}, "formation_energy_with_fermi_level_in_mid_gap_eV": 3.58, "growth_for_these_energies": {"favours_the_defect": "most", "chemical_potentials_from_elements_at_0_K_eV": {"Mo": -2.27}, "in_equilibrium_with": ["the phases into which the crystal would decompose, in its place", "elemental Se", "solid MoS₂ from the Materials Project", "solid Mo₃Se₄S₂ from our own calculations"]}, "opposite_growth": {"chemical_potentials_from_elements_at_0_K_eV": {"Mo": 0.0}, "in_equilibrium_with": ["the phases into which the crystal would decompose, in its place", "elemental Mo"], "adds_to_formation_energy_eV": 2.27}, "unpaired_electrons": {"+1": 1, "0": null, "-1": null}, "capture_of_a_carrier": {"charge_before": 1, "captures": "electron", "zero_phonon_line_eV": 0.7, "relaxation_energy_eV": 0.08, "mean_phonon_energy_meV": null, "huang_rhys_factor": null, "classical_barrier_to_nonradiative_capture_eV": null, "emission_peak_if_radiative_eV": 0.62, "emission_width_at_300_K_eV": 0.15}}, "structure": {"cell": {"a": 3.237, "c": 12.766}, "sites": [["Mo", "1a", 0, 0, 0], ["Mo", "1d", "1/3", "2/3", 0.5], ["Se", "2g", 0, 0, 0.3683], ["S", "2h", "1/3", "2/3", 0.1204]], "relaxed_in": "r²SCAN+rVV10", "starting_structure": "a calculated one from the Alexandria database"}, "ground_state": {"method": "r²SCAN+rVV10", "program": "our DFT code", "energy_above_hull_meV_per_atom": 13, "magnetic_order": "none"}, "notes_on_the_results": {"notes": ["Aligned by the mean electrostatic potential, HSE06's valence-band top lies 0.25 eV below r²SCAN+rVV10's, and its conduction-band bottom 0.06 eV above r²SCAN+rVV10's, whose gap is 0.67 eV with the supercell's settings. Unless it is said below, a deep level stays put while those edges move, so its depth changes by that edge's shift.", "At a charge of −1, with one unpaired electron and 43% of the atoms' spin on two Mo, its 6 nearest Se (at first 2.51 Å away) move by up to 0.1 Å outwards and 0.3 Å inwards. At a charge of 0, with two unpaired electrons and 67% of the atoms' spin on four Mo, its 6 nearest Se (at first 2.51 Å away) move by up to 0.1 Å outwards and 0.3 Å inwards. At a charge of +1, with one unpaired electron and 68% of the atoms' spin on two Mo, its 6 nearest Se (at first 2.51 Å away) move by up to 0.1 Å outwards and 0.3 Å inwards.", "These energies put the crystal 13 meV per atom above its competing phases of other formulas, which is within the functional's error, so it is taken as level with them, which narrows the chemical potentials' range or fixes them.", "At a charge of +1 the defect can capture an electron from the conduction-band bottom, which frees 0.70 eV. The atoms then move, by 2.1 amu^½ Å in mass-weighted distance, and give 0.08 eV to phonons, so the emission peaks at 0.62 eV. They relax too little within the cell for the phonons' energy to be told from noise, but by a classical estimate the band is 0.15 eV wide at half its height at 300 K. As it came, that energy is 21 meV, for a Huang–Rhys factor of 3.7, which is only for information. The two states' parabolas cross 1.2 eV up, which is the classical barrier to capture without light. Any error in HSE06's gap passes into these energies. With so little relaxation the barrier can't be told from noise either. In our tests in GaN, this method's emission peaks were 0.15 to 0.9 eV too low.", "At a charge of −2 or above, the vacancy's holes can bond the anions around it in many ways. So further starting structures brought those anions together, or moved one towards the empty site. The most promising new structures, if any, were also relaxed in r²SCAN+rVV10, and count where it finds them clearly lower. A still lower one isn't ruled out. The spin isn't settled, since with no unpaired electrons the charge of 0 lies only about 0.01 eV higher than with two; and with three unpaired electrons the charge of −1 lies only about 0.01 eV higher than with one. Not every starting structure settled in the search for a distortion that traps a hole at a charge of −2, so a lower state at a charge of −1 may have been missed.", "At a charge of +2, where it isn't stable, the last carriers may be the band's own, which only so small a cell holds near the defect. Each charge's spin was chosen at a k-point that splits degenerate levels, and in PBEsol unless another came close there, so a higher one may be the true one.", "The remaining notes are on the crystal's structure and ground state.", "At its size, the gap in r²SCAN+rVV10 is typically 20 to 40% too narrow, by our tests, and can be under half the real one."]}, "run_times": {"this_property": ["Our DFT code, r²SCAN single point, 2 runs (6 atoms): 5 s (98 k-points) and 7 s (432 k-points) on 4 vCPUs (AMD EPYC).", "Our DFT code, r²SCAN single point with band energies, 3 runs (6 atoms): from 6 s (300 k-points, bands at 13 k-points) to 13 s (300 k-points, bands at 124 k-points) on 4 vCPUs (AMD EPYC), summing to 30 s.", "Our DFT code, HSE06 single point with band energies (6 atoms, 243 k-points, bands at 2 k-points): 40 s on 16 vCPUs (AMD EPYC).", "Our DFT code, HSE06 single point (6 atoms, 243 k-points): 28 s on 16 vCPUs (AMD EPYC).", "Our DFT code, r²SCAN DFPT Γ-point phonons, permittivity and Born charges with their ground state (6 atoms, 300 k-points, further k-points of its own for the field's response): 24 s on 16 vCPUs (AMD EPYC).", "pydefect, finite-size charge corrections, 37 runs: 2 to 3 s each on 4 vCPUs (AMD EPYC), summing to 84 s.", "Its runs, timed or not, include those on the perfect crystal, and any on an element, but not those behind its hull of competing phases."]}}